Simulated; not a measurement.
{"formula": "TmPt2", "space_group": "Fd-3m", "property": "magnetic order and moments", "units": {"net spin moment": "μB per formula unit"}, "notes": ["The measured volume is a single paper's, mostly at room temperature, and other papers' can differ from it by 1 or 2%.", "A ground state's magnetic order is among collinear orders.", "A ground state's net spin moment is of the spins alone.", "A hybrid's magnetic order is among a few collinear orders from r²SCAN's search.", "The starting structure is a measured one from the Crystallography Open Database, with 6 atoms in the primitive cell.", "Our PAW files hold the 4f electrons of Tm in the core, as those of a trivalent ion, so its 4f moments and levels are left out unless a method treats that shell by name.", "Each ground state has the lowest of a few collinear magnetic orders, which needn't be the real crystal's.", "A method without structure_from relaxed the crystal itself. Its time sums all of its runs on this crystal, with any search of magnetic orders. A method with structure_from starts from that ground state, whose runs its time leaves out, and so does one with relaxed_again_from, which then relaxes the crystal by its own method. Runs on elements and free atoms, which many crystals share, are mostly left out too. Machines differ, so like runs' times can differ severalfold. K-points are counted before symmetry."], "calculated": {"the local density approximation": [{"method": "LDA", "program": "our DFT code", "values": {"magnetic order": "none", "net spin moment": 0.0}, "volume_above_measured_percent": -2.9, "vCPU_hours": 0.054, "longest_run": "Our DFT code, LDA relaxation (6 atoms, 7×7×7 k-mesh, 4 steps): 11 s on 4 vCPUs (Intel Xeon)"}], "GGAs": [{"method": "AM05", "program": "VASP 6.6.1", "values": {"magnetic order": "none", "net spin moment": 0.0}, "volume_above_measured_percent": -1.0}, {"method": "BLYP", "program": "our DFT code", "values": {"magnetic order": "none", "net spin moment": 0.0}, "volume_above_measured_percent": 8.8, "vCPU_hours": 0.074, "longest_run": "Our DFT code, BLYP relaxation (6 atoms, 7×7×7 k-mesh, 7 steps): 24 s on 4 vCPUs (Intel Xeon)"}, {"method": "PBE", "program": "VASP 6.6.1", "values": {"magnetic order": "none", "net spin moment": 0.0}, "volume_above_measured_percent": 3.6}, {"method": "PBE", "program": "our DFT code", "values": {"magnetic order": "none", "net spin moment": 0.0}, "volume_above_measured_percent": 3.5, "vCPU_hours": 0.072, "longest_run": "Our DFT code, PBE relaxation (6 atoms, 7×7×7 k-mesh, 7 steps): 21 s on 4 vCPUs (Intel Xeon)"}, {"method": "PBEsol", "program": "our DFT code", "values": {"magnetic order": "none", "net spin moment": 0.0}, "volume_above_measured_percent": -0.6, "vCPU_hours": 0.07, "longest_run": "Our DFT code, PBEsol relaxation (6 atoms, 7×7×7 k-mesh, 7 steps): 25 s on 4 vCPUs (Intel Xeon)"}, {"method": "PBEsol", "program": "VASP 6.6.1", "values": {"magnetic order": "none", "net spin moment": 0.0}, "volume_above_measured_percent": -0.6}, {"method": "revPBE", "program": "our DFT code", "values": {"magnetic order": "none", "net spin moment": 0.0}, "volume_above_measured_percent": 5.1, "vCPU_hours": 0.3, "longest_run": "Our DFT code, revPBE single point (12 atoms, 216 k-points, spin-polarised, light settings): 67 s on 4 vCPUs (Intel Xeon)"}, {"method": "RPBE", "program": "our DFT code", "values": {"magnetic order": "none", "net spin moment": 0.0}, "volume_above_measured_percent": 5.7, "vCPU_hours": 0.3, "longest_run": "Our DFT code, RPBE single point (12 atoms, 216 k-points, spin-polarised, light settings): 71 s on 4 vCPUs (Intel Xeon)"}], "GGAs with dispersion forces": [{"method": "BEEF-vdW", "program": "VASP 6.6.1", "values": {"magnetic order": "none", "net spin moment": 0.0}, "volume_above_measured_percent": 5.0}, {"method": "optB86b-vdW", "program": "VASP 6.6.1", "values": {"magnetic order": "none", "net spin moment": 0.0}, "volume_above_measured_percent": 1.4}, {"method": "optB88-vdW", "program": "VASP 6.6.1", "values": {"magnetic order": "none", "net spin moment": 0.0}, "volume_above_measured_percent": 3.4}, {"method": "PBE+D3", "program": "our DFT code", "values": {"magnetic order": "none", "net spin moment": 0.0}, "volume_above_measured_percent": 0.3, "vCPU_hours": 0.074, "longest_run": "Our DFT code, PBE+D3 relaxation (6 atoms, 7×7×7 k-mesh, 7 steps): 24 s on 4 vCPUs (Intel Xeon)"}, {"method": "rev-vdW-DF2", "program": "VASP 6.6.1", "values": {"magnetic order": "none", "net spin moment": 0.0}, "volume_above_measured_percent": 1.6}, {"method": "revPBE+D3", "program": "our DFT code", "values": {"magnetic order": "none", "net spin moment": 0.0}, "volume_above_measured_percent": -1.0, "vCPU_hours": 0.071, "longest_run": "Our DFT code, revPBE+D3 relaxation (6 atoms, 7×7×7 k-mesh, 7 steps): 21 s on 4 vCPUs (Intel Xeon)"}, {"method": "rVV10", "program": "VASP 6.6.1", "values": {"magnetic order": "none", "net spin moment": 0.0}, "volume_above_measured_percent": 6.6}, {"method": "vdW-DF-cx", "program": "VASP 6.6.1", "values": {"magnetic order": "none", "net spin moment": 0.0}, "volume_above_measured_percent": 0.0}, {"method": "vdW-DF2", "program": "VASP 6.6.1", "values": {"magnetic order": "none", "net spin moment": 0.0}, "volume_above_measured_percent": 12.8}, {"method": "vdW-DF3-opt2", "program": "VASP 6.6.1", "values": {"magnetic order": "none", "net spin moment": 0.0}, "volume_above_measured_percent": 1.2}], "meta-GGAs": [{"method": "LAK", "program": "VASP 6.6.1", "values": {"magnetic order": "none", "net spin moment": 0.0}, "volume_above_measured_percent": 4.6}, {"method": "MS2", "program": "VASP 6.6.1", "values": {"magnetic order": "none", "net spin moment": 0.0}, "volume_above_measured_percent": -1.1}, {"method": "OFR2", "program": "VASP 6.6.1", "values": {"magnetic order": "none", "net spin moment": 0.0}, "volume_above_measured_percent": -0.3}, {"method": "revTPSS", "program": "VASP 6.6.1", "values": {"magnetic order": "none", "net spin moment": 0.0}, "volume_above_measured_percent": -0.3}, {"method": "r²SCAN", "program": "our DFT code", "values": {"magnetic order": "none", "net spin moment": 0.0}, "volume_above_measured_percent": 1.1}, {"method": "r²SCAN", "program": "VASP 6.6.1", "values": {"magnetic order": "none", "net spin moment": 0.0}, "volume_above_measured_percent": 1.2}, {"method": "r²SCAN+D3", "program": "our DFT code", "values": {"magnetic order": "none", "net spin moment": 0.0}, "volume_above_measured_percent": -0.2, "vCPU_hours": 0.23, "longest_run": "Our DFT code, r²SCAN+D3 single point (12 atoms, 256 k-points, spin-polarised, light settings): 32 s on 4 vCPUs (Intel Xeon)"}, {"method": "r²SCAN+D4", "program": "our DFT code", "values": {"magnetic order": "none", "net spin moment": 0.0}, "volume_above_measured_percent": 0.4, "vCPU_hours": 0.26, "longest_run": "Our DFT code, r²SCAN+D4 single point (12 atoms, 256 k-points, spin-polarised, light settings): 36 s on 4 vCPUs (Intel Xeon)"}, {"method": "r²SCAN+rVV10", "program": "our DFT code", "values": {"magnetic order": "none", "net spin moment": 0.0}, "volume_above_measured_percent": -0.1}, {"method": "SCAN", "program": "VASP 6.6.1", "values": {"magnetic order": "none", "net spin moment": 0.0}, "volume_above_measured_percent": -1.7}], "hybrid functionals": [{"method": "B3LYP", "program": "our DFT code", "qualified_as": {"magnetic order": "with moments that are too faint to trust"}, "values": {"magnetic order": "ferromagnetic", "net spin moment": 0.26}, "volume_above_measured_percent": 5.7, "vCPU_hours": 3.2, "longest_run": "Our DFT code, B3LYP relaxation (6 atoms, 5×5×5 k-mesh, spin-polarised, 5 steps): 6.3 min on 16 vCPUs (Intel Xeon)"}, {"method": "HSE06", "program": "our DFT code", "qualified_as": {"magnetic order": "with moments that are too faint to trust"}, "values": {"magnetic order": "ferromagnetic", "net spin moment": 0.18}, "volume_above_measured_percent": 1.1, "vCPU_hours": 2.4, "longest_run": "Our DFT code, HSE06 relaxation (6 atoms, 5×5×5 k-mesh, spin-polarised, 4 steps): 2.6 min on 16 vCPUs (Intel Xeon)"}, {"method": "HSE06+D3", "program": "our DFT code", "values": {"magnetic order": "none", "net spin moment": 0.0}, "volume_above_measured_percent": -3.3, "vCPU_hours": 3.4, "longest_run": "Our DFT code, HSE06+D3 relaxation (6 atoms, 5×5×5 k-mesh, spin-polarised, 5 steps): 3.8 min on 16 vCPUs (Intel Xeon)"}, {"method": "HSEsol", "program": "our DFT code", "values": {"magnetic order": "none", "net spin moment": 0.0}, "volume_above_measured_percent": -1.5, "vCPU_hours": 3.4, "longest_run": "Our DFT code, HSEsol relaxation (6 atoms, 5×5×5 k-mesh, spin-polarised, 5 steps): 4.5 min on 16 vCPUs (Intel Xeon)"}, {"method": "PBE0", "program": "our DFT code", "qualified_as": {"magnetic order": "with moments that are too faint to trust"}, "values": {"magnetic order": "ferromagnetic", "net spin moment": 0.19}, "volume_above_measured_percent": 1.3, "vCPU_hours": 2.5, "longest_run": "Our DFT code, PBE0 relaxation (6 atoms, 5×5×5 k-mesh, spin-polarised, 4 steps): 3.1 min on 16 vCPUs (Intel Xeon)"}, {"method": "r²SCAN0", "program": "our DFT code", "qualified_as": {"magnetic order": "with moments that are too faint to trust"}, "values": {"magnetic order": "ferromagnetic", "net spin moment": 0.26}, "volume_above_measured_percent": -0.1, "vCPU_hours": 2.6, "longest_run": "Our DFT code, r²SCAN0 relaxation (6 atoms, 5×5×5 k-mesh, spin-polarised, 5 steps): 4.0 min on 16 vCPUs (Intel Xeon)"}, {"method": "r²SCANh", "program": "our DFT code", "values": {"magnetic order": "none", "net spin moment": 0.0}, "volume_above_measured_percent": 0.3, "vCPU_hours": 1.0, "longest_run": "Our DFT code, r²SCANh relaxation (6 atoms, 5×5×5 k-mesh, 4 steps): 70 s on 16 vCPUs (Intel Xeon)"}]}, "without_a_value": [{"methods": ["HSE06 in VASP"], "why": "Our set-up doesn't run it."}, {"methods": ["r²SCAN in ABINIT"], "why": "Our set-up doesn't run it."}, {"methods": ["r²SCAN-L in VASP"], "why": "Our set-up doesn't run it."}]}